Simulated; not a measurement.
{"formula": "DyNiO3", "space_group": "Pnma", "property": "magnetic ground state among collinear orders", "method": {"name": "r²SCAN+U (U = 2.4 eV on Ni)", "program": "our DFT code", "known_error": "On oxides and halides with a U in our tests, it told rightly whether a magnet has a net moment or is an antiferromagnet in 158 of 184, missed measured ordered moments by 0.3 μB on average, and gave an order to 10 of 11 that really have none. Its competing phases and elements may have used any of our builds. Put on one zero, their energies agreed within 0.13 meV per atom in nine of ten, but about one magnetic run in fifty ended in another state."}, "notes": ["The moments are spins alone, and a site's is that within a sphere whose radius is about 0.4 of its atom's shortest bond.", "A label such as O1 counts that element's sites, in the structure's order.", "The polarisation is averaged over about 0.1 eV.", "Dy is calculated as trivalent, with its 4f electrons held in the core, so their moment and levels are left out. Its PAW file is pslibrary's, regenerated with an added f projector that was set by agreement with VASP."], "caution": "Some of these results are doubtful; see the notes after them.", "structure": {"cell": {"a": 5.531, "b": 7.393, "c": 5.166}, "sites": [["Dy", "4c", 0.0754, 0.25, 0.4799], ["Ni", "4a", 0, 0, 0], ["O", "4c", 0.4726, 0.25, 0.6], ["O", "8d", 0.1951, 0.5502, 0.6964]], "relaxed_in": "r²SCAN+U (U = 2.4 eV on Ni)", "starting_structure": "a calculated one from the Materials Project"}, "values": {"magnetic_order_without_4f_moments": "ferromagnetic", "kind_of_order_is_decided_in_this_method": true, "net_moment_without_4f_moments_μB_per_formula_unit": 1.0, "magnetisation_without_4f_moments_T": 0.22, "site_moments_without_4f_moments_μB": {"Ni": 1.15, "O1": -0.07, "O2": -0.06}, "spin_polarisation_at_fermi_level_percent_without_4f_moments": 100, "whole_band_gap_of_the_insulating_spin_eV": 2.86, "list_of_orders": [{"order": "parallel spins", "energy_meV_per_magnetic_atom": 0}, {"order": "spins opposed in half of the Ni–Ni pairs at 3.69 Å, none at 3.79 Å and none at 5.16 Å", "energy_meV_per_magnetic_atom": 41}, {"order": "spins opposed in none of the Ni–Ni pairs at 3.69 Å, half at 3.79 Å and all at 5.16 Å", "energy_meV_per_magnetic_atom": 65}, {"order": "spins opposed in all of the Ni–Ni pairs at 3.69 Å, none at 3.79 Å and none at 5.16 Å", "energy_meV_per_magnetic_atom": 70}, {"order": "spins opposed in all of the Ni–Ni pairs at 3.69 Å, all at 3.79 Å and none at 5.16 Å (0.9 μB on Ni)", "energy_meV_per_magnetic_atom": 222}]}, "ground_state": {"method": "r²SCAN+U", "program": "our DFT code", "energy_above_hull_meV_per_atom": 0}, "notes_on_the_results": {"notes": ["By their coarse meshes of k-points, the list's energies can be several meV off.", "Learned potentials relaxed some other structures of this formula and put them higher, and DFT didn't calculate them, so one may still be lower.", "The pairs that O bridges at over 140° are Ni–O–Ni at 3.70 Å (148°) and 3.78 Å (147°).", "This is the lowest state found from 17 collinear starts. The list's distances and energies, per Ni, are from rougher runs with fewer k-points, on the structure relaxed from parallel spins. With the two compared states relaxed and with the full k-points, the best other state of short period (spins opposed in all of the pairs at 3.69 Å, none at 3.79 Å and none at 5.16 Å) lies 44 meV per Ni higher. An order that turns over less often, as with two layers up and two down, or unevenly, as with one spin in four, lies closer to parallel spins, at +38 meV per Ni with the full k-points, but isn't counted as the best other state. The list leaves out further states, from +72 up.", "The best other state, which lay at +70 meV per Ni in the rougher runs, has relaxed into a structure that differs from the ground state's by a strain of up to 2.2% and shifts of up to 0.06 Å. A start with parallel spins that is relaxed from there reaches no clearly lower form.", "The electrons with a U may settle in several states, and this is the lowest that a search found in this cell.", "It is a half-metal, with its gap in the minority spin.", "The crystal comes out as a metal with its U, which suits insulators: a U favours moments, and an order of charges or orbitals that would open a gap can be missed."]}}